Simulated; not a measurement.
{"material": "GaS on antimonene", "family": "stacked monolayers of unlike semiconductors", "design": {"first": "antimonene", "second": "GaS"}, "what": "The band offsets of one monolayer on another. The barrier for an electron is the second sheet's conduction edge less the first's, and for a hole the first's valence edge less the second's. Where a sheet's two faces are of different elements, the one named last faces the other sheet. A polar sheet's free structure may be given either way up. No sheet's stability was tested. Structures are Cartesian, in Å.", "method": "Each free sheet is relaxed in r²SCAN+rVV10 within its structure type, after a rough relaxation in PBEsol. Its band edges against the vacuum are HSE06's, with r²SCAN's shift by spin–orbit coupling. A slightly strained common cell, relaxed in r²SCAN+rVV10, adds the dipole that joining makes. It stands for a twisted or incommensurate stack, on which the spacing and binding depend. The sheets' mixing of states and screening of each other are left out, as are excitons, and an alloy is one ordered cell. All is in VASP, without spin polarisation.", "check_against_measurements": {"summary": "No barrier for electrons was scored against a measurement in this family. Five between dichalcogenides of Mo, W or Pt were missed by 0.07 eV on average (Baranowski 2017, Li 2021, Catanzaro 2023, Zhao 2024, Zhang 2025). The one that was found for another sheet, from MoS₂ into BN, is converted from two measurements for holes that disagree (Xing 2020, Huberich 2026), and the calculation is 1.3 eV under their mean. The barrier for holes failed its check, mostly through doubtful measurements that it missed by up to 2.8 eV, as from WSe₂ into SnS₂ (Zribi 2019). It was 0.4 to 0.5 eV too small into BN from three dichalcogenides (Ulstrup 2019, Sushko 2020, Magorrian 2022), and 0.4 too large from MoSe₂ into PbI₂ (Xiao 2020). From WS₂ into GaS it is 0.97 eV, against 0.58 for stoichiometric GaS and 0.92 for a sulphur-poor film (Lu 2021). The least change below is a guess from those misses. No binding energy was checked.", "properties": {"barrier for electrons": {"bar": "unchecked", "least_change_taken_as_resolved": "0.6 eV"}}, "failed": {"barrier for holes": "an error in a change of 1.12 eV, against a bar of 0.35 and 1.07 for predicting no change, mostly through three doubtful measurements among nine"}}, "caution": "Some of these results are doubtful; see the notes after them.", "first": {"name": "antimonene", "formula": "Sb", "structure_type": "a buckled honeycomb", "edges_against_the_facing_vacuum_eV": {"r2SCAN": {"valence": -5.048, "conduction": -3.543}, "HSE06": {"valence": -5.178, "conduction": -3.441}, "HSE06_with_spin_orbit_shift": {"valence": -4.907, "conduction": -3.442}}, "edges_in_this_cell's_zone": ["Γ", "0.59 Å⁻¹ from Γ"], "gap_eV": 1.466, "least_direct_gap_eV": 1.919, "vacuum_rise_from_far_to_facing_side_eV": -0.0, "before_relaxing": {"symbols": ["Sb", "Sb"], "cell": [[4.292, 0.0, 0.0], [-2.146, 3.716981, 0.0], [0.0, 0.0, 15.506512]], "positions": [[0.0, 0.0, 7.0], [0.0, 2.477987, 8.506512]]}, "relaxed": {"symbols": ["Sb", "Sb"], "cell": [[4.071427, 0.0, 0.0], [-2.035714, 3.525959, 0.0], [0.0, 0.0, 15.631252]], "positions": [[0.0, 0.0, 7.0], [0.0, 2.35064, 8.631252]]}}, "second": {"name": "GaS", "formula": "GaS", "structure_type": "like GaSe, with pairs of bonded cations", "edges_against_the_facing_vacuum_eV": {"r2SCAN": {"valence": -6.477, "conduction": -3.628}, "HSE06": {"valence": -6.811, "conduction": -3.51}, "HSE06_with_spin_orbit_shift": {"valence": -6.807, "conduction": -3.509}}, "edges_in_this_cell's_zone": ["0.34 Å⁻¹ from Γ", "M"], "gap_eV": 3.297, "least_direct_gap_eV": 3.82, "vacuum_rise_from_far_to_facing_side_eV": 0.0, "before_relaxing": {"symbols": ["S", "Ga", "Ga", "S"], "cell": [[3.4958, 0.0, 0.0], [-1.7479, 3.027452, 0.0], [0.0, 0.0, 18.517846]], "positions": [[0.0, 2.018301, 7.0], [0.0, 0.0, 8.038923], [0.0, 0.0, 10.478923], [0.0, 2.018301, 11.517846]]}, "relaxed": {"symbols": ["S", "Ga", "Ga", "S"], "cell": [[3.574396, 0.0, 0.0], [-1.787198, 3.095518, 0.0], [0.0, 0.0, 18.595889]], "positions": [[-0.0, 2.063679, 7.0], [-0.0, 0.0, 8.078039], [-0.0, 0.0, 10.51785], [-0.0, 2.063679, 11.595889]]}}, "alignment": "type II, with electrons in GaS and holes in antimonene, 1.33 eV apart", "barriers_from_first_into_second_eV": {"electron": -0.14, "hole": 1.971}, "stack": {"principal_strains": [[0.0069, 0.0069], [-0.0068, -0.0068]], "spacing_A": 3.684, "rigid_binding_meV_per_A2": 11.08, "rise_of_second_sheet_by_the_dipole_eV": -0.072, "before_relaxing": {"symbols": ["Sb", "Sb", "Sb", "Sb", "Sb", "Sb", "S", "Ga", "Ga", "S", "S", "Ga", "Ga", "S", "S", "Ga", "Ga", "S", "S", "Ga", "Ga", "S"], "cell": [[7.10052, 0.0, 0.0], [-3.55026, 6.149231, 0.0], [0.0, 0.0, 24.151141]], "positions": [[0.0, 4.099487, 7.0], [2.366841, 4.099487, 8.631252], [0.0, 0.0, 7.0], [2.366841, -0.0, 8.631252], [3.55026, 2.049744, 7.0], [-1.183419, 2.049743, 8.631252], [0.31, 2.219744, 17.151141], [-1.46513, 3.244616, 16.073102], [-1.46513, 3.244616, 13.633291], [0.31, 2.219744, 12.555252], [3.860261, 2.219744, 17.151141], [2.08513, 3.244616, 16.073102], [2.08513, 3.244616, 13.633291], [3.860261, 2.219744, 12.555252], [-1.46513, 5.294359, 17.151141], [0.31, 0.17, 16.073102], [0.31, 0.17, 13.633291], [-1.46513, 5.294359, 12.555252], [2.085131, 5.294359, 17.151141], [3.86026, 0.17, 16.073102], [3.86026, 0.17, 13.633291], [2.085131, 5.294359, 12.555252]]}, "relaxed": {"symbols": ["Sb", "Sb", "Sb", "Sb", "Sb", "Sb", "S", "Ga", "Ga", "S", "S", "Ga", "Ga", "S", "S", "Ga", "Ga", "S", "S", "Ga", "Ga", "S"], "cell": [[7.10052, 0.0, 0.0], [-3.55026, 6.149231, 0.0], [0.0, 0.0, 23.928297]], "positions": [[-0.000423, 4.097671, 7.013392], [2.369394, 4.090295, 8.630982], [-0.001908, -0.001007, 7.012544], [2.370539, 0.007986, 8.626327], [3.55225, 2.050149, 7.0], [-1.190086, 2.048501, 8.633792], [0.310557, 2.219713, 16.927887], [-1.46504, 3.243949, 15.839581], [-1.465562, 3.241672, 13.402783], [0.315453, 2.22012, 12.312122], [3.859699, 2.219512, 16.928297], [2.085809, 3.246228, 15.83932], [2.086713, 3.245787, 13.401582], [3.858605, 2.21911, 12.306169], [-1.465338, 5.293143, 16.926612], [0.31007, 0.171667, 15.840146], [0.309801, 0.17231, 13.404028], [-1.466936, 5.287536, 12.320953], [2.08459, 5.29438, 16.927229], [3.859775, 0.171828, 15.839832], [3.859844, 0.173128, 13.403119], [2.083761, 5.299661, 12.316241]]}}, "notes_on_the_results": {"warnings": ["One barrier is too near zero for this method to settle the type of alignment."]}, "run_times": ["r²SCAN+rVV10 relaxation of a free sheet in VASP, on 8×8 k-points (2 atoms): 122 s on 16 vCPUs (AMD EPYC).", "r²SCAN and HSE06 bands of a free sheet in VASP, on 12×12 k-points (2 atoms): 105 s on 16 vCPUs (AMD EPYC).", "r²SCAN bands of a free sheet with spin–orbit coupling in VASP, on 24×24 k-points (2 atoms): 168 s on 16 vCPUs (AMD EPYC).", "r²SCAN+rVV10 relaxation of a free sheet in VASP, on 9×9 k-points (4 atoms): 364 s on 16 vCPUs (AMD EPYC).", "r²SCAN and HSE06 bands of a free sheet in VASP, on 18×18 k-points (4 atoms): 616 s on 16 vCPUs (AMD EPYC).", "r²SCAN bands of a free sheet with spin–orbit coupling in VASP, on 36×36 k-points (4 atoms): 1,015 s on 16 vCPUs (AMD EPYC).", "r²SCAN+rVV10 search for the stack's spacing in VASP, on 3×3 k-points (22 atoms): 1,401 s on 16 vCPUs (AMD EPYC).", "r²SCAN+rVV10 relaxation of the stack in VASP, on 3×3 k-points (22 atoms): 393 s on 16 vCPUs (AMD EPYC).", "r²SCAN+rVV10 energy and dipole of the stack in VASP, on 3×3 k-points (22 atoms): 247 s on 16 vCPUs (AMD EPYC).", "r²SCAN+rVV10 energy and dipole of the stack's lower sheet in VASP, on 3×3 k-points (6 atoms): 77 s on 16 vCPUs (AMD EPYC).", "r²SCAN+rVV10 energy and dipole of the stack's upper sheet in VASP, on 3×3 k-points (16 atoms): 292 s on 16 vCPUs (AMD EPYC)."]}